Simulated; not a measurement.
{"property": "adsorption energy", "adsorbate": "SiMe3(NHSiMe3)", "adsorbate_name": "hexamethyldisilazane", "adsorbate_formula": "C6H19NSi2", "surface": "bare cubic TaN(100), distorted", "series": ["Adsorption of trimethylsilyl compounds, Me3SiX, on bare cubic TaN(100), distorted, changing the group X", "Adsorption of SiMe3(NHSiMe3) on the bare (100) faces of cubic nitrides and carbides, changing the compound"], "definition": "The energy of the slab with one adsorbate, less those of the relaxed clean slab and the free adsorbate, so that a negative one means binding. It has no zero-point, thermal or spin–orbit term.", "method": "Plane-wave PAW DFT, with a dipole correction and Gaussian smearing of 0.2 eV, extrapolated to none. r²SCAN+rVV10 relaxed the slabs at a cutoff of 570 eV with a Γ-centred 3×3 mesh. rev-vdW-DF2 and vdW-DF2 each relaxed the lowest structure and its references again, with no search of its own (so a looser form may be lower in it) and with the slab scaled to its own lattice, at 510 eV (570 for vdW-DF2). The free adsorbate is in a box, at Γ with 0.01 eV of smearing, relaxed from a conformer that the learned potential OrbMol chose. The DFT code's cutoffs are the middle of a smooth edge, and its single points have its search for lower electronic states. The slab's runs have no spin.", "slab": "The slab was cut from the bulk crystal, with 3 atomic layers. The lowest is held at the bulk's places. The best arrangements from annealing with the learned potential PET-MAD-S were at most 0.01 eV lower in DFT. Its cell has 48 Ta and 48 N, and one adsorbate on one side, which is 0.65 per nm².", "search": "The learned potential PET-MAD with D3 and another learned potential proposed poses from 240 starts and 48 further moves. DFT took a few steps in 12 trials, and went on to relax 7. The search was for the whole molecule, and didn't look for its reactions, whose products may lie much lower. Starts were put in contact, so a barrier may lie between the gas and a structure here.", "known_errors": "Against 5 measured energies of small molecules on RuO₂, IrO₂ and TiN, r²SCAN+rVV10 failed our check. It missed them by 0.47 eV on average (41% of their mean), mostly binding too strongly. The other methods' errors in the energies were 31% in rev-vdW-DF2, 17% in vdW-DF2 and 36% in RPBE. None of those adsorbates had Si. Against the RPA on its own structures, on Cu, Ru, Mo and TiN, r²SCAN+rVV10 bound molecules more strongly by 0.42 eV on average (44%, in 38 cases), and atoms and radicals by 0.45 eV (12%, in 17). rev-vdW-DF2 did so by 21% and 13%. In 70 random cases, two searches that were at least as thorough as this one differed by over 0.05 eV in five (by up to 1.2 eV, or about 50%), and in a sixth only one of them found a minimum with the molecule whole. So a lower structure is missed in a few per cent or more. In 25 cases, 1.3 to 2 times the area moved the energy by 0.02 eV on average (1%), and 0.19 at most. On ten metallic faces two more held layers moved CO's and O's energies by 0.06 eV on average (2%), and by 0.13 at most. ", "notes": ["Real cubic TaN has vacancies. This perfect, thin slab distorts, which lifts one top N in four and lowers the energy by about 0.17 eV for each top Ta. That pattern is this cell's, not a measured one, and an adsorbate can change it.", "The energies here count from a higher, metastable form."], "adsorption_energy_eV": {"r²SCAN+rVV10": -1.21, "rev-vdW-DF2": -0.93, "vdW-DF2": -0.62}, "agreement": "The 3 functionals agree on the sign. They span 0.59 eV, or 49% of r²SCAN+rVV10's value.", "lower_product_from_another_start": {"about": "So in r²SCAN+rVV10 the whole adsorbate is at best metastable. The barrier to this wasn't calculated and may be high, and other products may lie lower.", "binding": "It is split into C3H10NSi (bonded to the surface's Ta) and C3H9Si (bonded to the surface's Ta). Within the adsorbate 1 Si–N bond opened.", "energy_from_the_same_zero_eV": {"r²SCAN+rVV10": -1.99, "rev-vdW-DF2": -1.72, "vdW-DF2": -1.51}}, "log10_of_the_desorption_rate_per_s": {"about": "Only an estimate, which takes the binding energy for the barrier. Its prefactor of 1e16 per second is assumed, and could be off by two or three powers of ten. Each 0.1 eV of error in the energy is about another, and r²SCAN+rVV10 mostly binds too strongly, so the true rate is probably higher, and may lie outside the range. A reaction may come first.", "150 °C": {"r²SCAN+rVV10": 2, "range_over_the_functionals": [2, 9]}, "300 °C": {"r²SCAN+rVV10": 5, "range_over_the_functionals": [5, 11]}}, "in_r²SCAN+rVV10": {"geometry": {"about": "A bond here is a distance within 0.4 Å of the sum of two covalent radii, or 0.3 Å with H.", "binding": "Its N is bonded to 1 Ta of the surface; 2 of its C are each bonded to 1 Ta of the surface; 1 of its H is bonded to 1 Ta of the surface.", "bonds_to_the_surface": {"adsorbate N (which had bonds to 1 H and 2 Si) to surface Ta (which had 5 N among its neighbours)": {"ang": [2.5], "bond_index_ICOBI": [0.31]}, "adsorbate C (which had bonds to 3 H and 1 Si) to surface Ta (which had 5 N among its neighbours)": {"ang": [2.68, 2.75], "bond_index_ICOBI": [0.11, 0.1]}, "adsorbate H (which had bonds to 1 C) to surface Ta (which had 5 N among its neighbours)": {"ang": [2.3], "bond_index_ICOBI": [0.05]}}, "height_of_its_lowest_N_over_the_outermost_N_ang": 1.96, "its_most_changed_bonds_free_and_adsorbed_ang": {"Si–N": [[1.732, 1.804], [1.732, 1.804]], "N–H": [[1.01, 1.028]], "C–H": [[1.092, 1.102], [1.093, 1.101], [1.092, 1.1], [1.093, 1.099]]}, "angles_free_and_adsorbed_deg": {"at its bonded N": [[114.5, 114.5, 131.0], [105.1, 106.3, 111.9]]}, "largest_move_in_the_slab_but_for_H_ang": {"N": 0.3}, "shortest_distance_to_its_periodic_images_ang": 4.94}, "parts_of_the_energy_eV": {"straining_the_slab": 0.29, "straining_the_adsorbate": 0.64, "between_its_periodic_images_without_the_slab": -0.01, "joining_the_two_in_those_shapes": -2.13}, "rVV10's_term_within_the_whole_eV": -0.92, "bader_charges_e": {"net_on_the_adsorbate's_atoms": -0.05, "at_its_closest_bonds_before_and_after": {"adsorbate N (which had bonds to 1 H and 2 Si)": [-1.99, -1.94], "adsorbate C (which had bonds to 3 H and 1 Si)": [-0.73, -0.82], "adsorbate H (which had bonds to 1 C)": [-0.01, 0.0], "surface Ta (which had 5 N among its neighbours)": [1.81, 1.96]}}, "dipole_of_the_free_adsorbate_debye": 0.47, "work_function_clean_and_covered_eV": [3.35, 2.47], "d_band_centre_of_the_clean_site_from_the_fermi_level_eV": {"Ta": 0.54}, "other_relaxed_structures": [{"binding": "Its N is bonded to 1 Ta of the surface; 2 of its H are each bonded to 1 Ta of the surface; 2 of its C are each bonded to 1 Ta of the surface.", "closest_bonds": ["adsorbate N (which had bonds to 1 H and 2 Si) to surface Ta (which had 5 N among its neighbours), 2.48 Å", "adsorbate H (which had bonds to 1 C) to surface Ta (which had 5 N among its neighbours), 2.24 Å"], "energy_from_the_same_zero_eV": -1.2}, {"binding": "Its N is bonded to 1 Ta of the surface; 2 of its C are each bonded to 1 Ta of the surface.", "closest_bonds": ["adsorbate N (which had bonds to 1 H and 2 Si) to surface Ta (which had 5 N among its neighbours), 2.54 Å", "adsorbate C (which had bonds to 3 H and 1 Si) to surface Ta (which had 5 N among its neighbours), 2.70 Å"], "energy_from_the_same_zero_eV": -1.13}, {"binding": "Its N is bonded to 1 Ta of the surface. It donates 1 hydrogen bond.", "closest_bonds": ["adsorbate N (which had bonds to 1 H and 2 Si) to surface Ta (which had 5 N among its neighbours), 2.62 Å"], "energy_from_the_same_zero_eV": -1.07}, {"binding": "1 of its H is bonded to 1 Ta of the surface.", "closest_bonds": ["adsorbate H (which had bonds to 1 C) to surface Ta (which had 5 N among its neighbours), 2.26 Å"], "energy_from_the_same_zero_eV": -0.96}], "structure": {"about": "In Å, from the slab's nearest atom, with z along the outward normal.", "cell_ang": [[12.409, 0.0, 0.0], [0.0, 12.409, 0.0], [0.0, 0.0, 29.0]], "adsorbate": ["Si -6.20 1.44 2.99", "C -6.20 2.85 4.21", "H -6.22 3.80 3.66", "H -7.12 2.82 4.81", "H -5.35 2.87 4.89", "C -7.82 1.63 2.08", "H -7.89 2.57 1.52", "H -8.63 1.70 2.81", "H -8.08 0.74 1.49", "C -6.30 -0.25 3.76", "H -5.48 -0.53 4.42", "H -6.38 -1.02 2.97", "H -7.23 -0.29 4.33", "C -1.74 1.69 2.14", "Si -3.27 0.87 2.84", "C -3.21 1.31 4.66", "C -3.28 -0.99 2.69", "N -4.70 1.58 2.00", "H -1.07 0.95 1.67", "H -1.13 2.17 2.91", "H -2.03 2.50 1.46", "H -3.12 2.39 4.81", "H -4.04 0.95 5.27", "H -2.29 0.86 5.06", "H -2.38 -1.35 2.19", "H -4.13 -1.37 2.13", "H -3.32 -1.47 3.68", "H -4.52 2.59 1.92"], "nearest_atoms_of_the_slab": ["N 0.00 0.00 0.00", "N -3.08 3.16 -0.46", "Ta -7.71 1.68 -0.59", "Ta -1.46 1.55 -0.59", "N -9.30 0.01 -0.46", "Ta -4.73 1.51 -0.50", "N -9.34 3.17 -0.45", "N -6.12 3.16 -0.19", "N -6.26 -0.02 -0.27", "N 0.04 3.15 -0.27", "Ta -4.76 -1.64 -0.59", "Ta -1.43 -1.49 -0.60", "Ta -7.66 4.63 -0.60", "N -3.10 -0.03 -0.40", "Ta -1.41 4.79 -0.58", "Ta -7.60 -1.67 -0.56", "N -3.05 -3.10 -0.45", "N -6.17 -3.09 0.16", "Ta -4.72 4.75 -0.59", "Ta 1.44 1.47 -0.58", "N 0.05 -3.08 -0.25"]}}, "as_the_other_functionals_relaxed_it": {"rev-vdW-DF2": {"lattice_longer_by_percent": 0.4, "binding": "Its N is bonded to 1 Ta of the surface; 2 of its C are each bonded to 1 Ta of the surface.", "bond_from_its_N_to_Ta_ang": 2.5}, "vdW-DF2": {"lattice_longer_by_percent": 2.9, "binding": "Its H is near enough to the surface's Ta for a long or partial bond.", "distance_from_its_H_to_Ta_ang": 2.69, "note": "Relaxed again without the adsorbate, its slab ended 0.05 eV below its first form in this functional, and its energies count from that lower one."}}, "orbital_levels_from_the_vacuum_eV": {"about": "An empty level within 1.2 eV of the vacuum is left out.", "r²SCAN+rVV10": {"free_adsorbate": {"highest_filled": -5.75}}}, "runs_below": "They are those on the slab with its adsorbate, and any that ran out of memory. The references' had like inputs, and are left out with their warnings. The first steps were stopped after six on purpose, which the DFT code can call a failure.", "run_times": ["run in the DFT code that needed more memory, 5 runs: 43 to 282 s each on 8 vCPUs (AMD EPYC).", "relaxations with a learned potential, and not DFT (124 atoms): 77 s on one shared H100.", "search for poses with the learned potential PET-MAD-S 1.6.0 and D3 (124 atoms): 1,577 s on 16 vCPUs (AMD EPYC).", "r²SCAN+rVV10 first steps from several poses in the DFT code, 4 runs (124 atoms): 1,599 to 3,025 s each on 16 vCPUs (AMD EPYC).", "r²SCAN+rVV10 relaxation, 7 runs (124 atoms): 1,683 to 4,188 s each on 16 vCPUs (AMD EPYC, Intel Xeon).", "run in the DFT code that needed more memory, 2 runs: 624 to 836 s each on 16 vCPUs (AMD EPYC).", "r²SCAN+rVV10 single point (124 atoms): 738 s on 32 vCPUs (AMD EPYC).", "r²SCAN+rVV10 single point, 5 runs (124 atoms): 587 to 723 s each on 16 vCPUs (AMD EPYC).", "rev-vdW-DF2 relaxation, 2 runs (124 atoms): 932 to 1,394 s each on 16 vCPUs (AMD EPYC).", "rev-vdW-DF2 single point, 2 runs (124 atoms): 208 to 277 s each on 16 vCPUs (AMD EPYC).", "vdW-DF2 relaxation, 2 runs (124 atoms): 2,732 to 4,175 s each on 16 vCPUs (AMD EPYC).", "vdW-DF2 single point, 2 runs (124 atoms): 195 to 229 s each on 16 vCPUs (AMD EPYC)."]}